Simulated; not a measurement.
{"formula": "Cs2Ba3(P2O7)2", "space_group": "P2_12_12_1", "property": "relaxed structure and ground state", "method": {"name": "r²SCAN+rVV10", "program": "dft", "in_general": "The crystal is relaxed with density functional theory in a plane-wave PAW code, using r²SCAN+rVV10, with spin. That is r²SCAN, a meta-GGA functional, with the nonlocal rVV10 term for dispersion forces. DFT starts from a learned potential's guess (PET-MAD or PET-OMat) where that lies near the starting structure, and from the starting structure too where the guess goes far. A few collinear magnetic orders are tried wherever a moment survives, and the relaxation keeps the starting symmetry unless such an order lowers it. All this is at 0 K, for perfectly ordered crystals, without zero-point energy, spin–orbit coupling or a Hubbard U."}, "structure": {"cell": {"a": 8.981, "b": 9.513, "c": 18.692}, "sites": [["Cs", "4a", 0.0818, 0.1928, 0.1279], ["Cs", "4a", 0.229, 0.6658, 0.8296], ["Ba", "4a", 0.0621, 0.0279, 0.5095], ["Ba", "4a", 0.0841, 0.1409, 0.8854], ["Ba", "4a", 0.2493, 0.6647, 0.1635], ["P", "4a", 0.0225, 0.8738, 0.011], ["P", "4a", 0.1049, 0.9553, 0.7131], ["P", "4a", 0.1192, 0.9559, 0.2951], ["P", "4a", 0.2136, 0.5934, 0.4928], ["O", "4a", 0.007, 0.4806, 0.7267], ["O", "4a", 0.0268, 0.3119, 0.5603], ["O", "4a", 0.0361, 0.4866, 0.2319], ["O", "4a", 0.0472, 0.7619, 0.0674], ["O", "4a", 0.0901, 0.8122, 0.6788], ["O", "4a", 0.114, 0.0752, 0.6594], ["O", "4a", 0.1135, 0.72, 0.5039], ["O", "4a", 0.1159, 0.4661, 0.4577], ["O", "4a", 0.1436, 0.9961, 0.3732], ["O", "4a", 0.1485, 0.9794, 0.0035], ["O", "4a", 0.1688, 0.3868, 0.9352], ["O", "4a", 0.178, 0.8079, 0.2813], ["O", "4a", 0.2206, 0.4623, 0.0622], ["O", "4a", 0.2302, 0.0597, 0.2505]], "relaxed_in": "r²SCAN+rVV10", "starting_structure": "a measured one from the Crystallography Open Database", "before_relaxation": {"space_group": "P2_12_12_1", "cell": {"a": 9.017, "b": 9.606, "c": 18.689}, "sites": [["Cs", "4a", 0.0827, 0.1917, 0.1283], ["Cs", "4a", 0.2325, 0.6683, 0.8304], ["Ba", "4a", 0.0671, 0.0263, 0.5092], ["Ba", "4a", 0.0837, 0.147, 0.8845], ["Ba", "4a", 0.2485, 0.6662, 0.163], ["P", "4a", 0.0193, 0.8733, 0.0101], ["P", "4a", 0.1033, 0.9589, 0.7141], ["P", "4a", 0.1192, 0.9559, 0.2944], ["P", "4a", 0.2122, 0.5924, 0.4945], ["O", "4a", 0.0076, 0.4829, 0.7265], ["O", "4a", 0.0327, 0.3072, 0.5587], ["O", "4a", 0.0329, 0.4915, 0.2318], ["O", "4a", 0.0467, 0.7639, 0.0676], ["O", "4a", 0.0872, 0.817, 0.68], ["O", "4a", 0.1141, 0.0754, 0.6603], ["O", "4a", 0.1149, 0.7193, 0.5041], ["O", "4a", 0.1158, 0.4661, 0.4591], ["O", "4a", 0.1437, 0.9924, 0.3729], ["O", "4a", 0.1456, 0.9754, 0.0007], ["O", "4a", 0.1679, 0.3882, 0.9384], ["O", "4a", 0.1747, 0.8087, 0.2803], ["O", "4a", 0.225, 0.4612, 0.0643], ["O", "4a", 0.2344, 0.0559, 0.2519]]}}, "values": {"volume_Å3_per_atom": 17.36, "density_g_per_cm3": 4.27, "formation_energy_eV_per_atom": -2.892, "cohesive_energy_eV_per_atom": 5.6, "band_gap_eV": 5.53, "least_direct_gap_eV": 5.53, "magnetic_order": "none"}, "measured": ["The calculation began from the structure of COD 7037898 (Li et al., Dalton Transactions, 2016, doi:10.1039/c5dt05026j)."], "notes_on_the_results": {"notes": ["Relaxed Cs₂Ba₃(P₂O₇)₂: space group P2_12_12_1, 92 atoms in the primitive cell, 17.36 Å³ per atom, 4.27 g/cm³", "Neighbours: Cs1 has 12 O at 2.94 to 3.78 Å and 3 P (1 at 3.41, 1 at 3.53 and 1 at 3.61 Å) [3 more P at 3.73 to 3.87 Å]. Cs2 has 10 O at 3.02 to 3.51 Å [1 more O at 3.82 Å]. Ba1 has 8 O at 2.60 to 2.97 Å. Ba2 and Ba3 have 7 O at 2.56 to 2.93 Å [more O from 3.44 Å]. P1, P2 and P4 have 4 O at 1.51 to 1.64 Å. P3 has 4 O (1 at 1.51, 2 at 1.53 and 1 at 1.63 Å) and 1 Cs at 3.41 Å. O1, O2, O4, O6, O10 and O11 have 1 P at 1.52 to 1.53 Å, 2 Ba at 2.60 to 2.88 Å and 1 Cs at 3.14 to 3.51 Å. O3 has 1 P at 1.51 Å, 1 Ba at 2.86 Å and 3 Cs (1 at 3.14, 1 at 3.43 and 1 at 3.44 Å). O5 has 1 P at 1.51 Å, 1 Ba at 2.56 Å and 2 Cs at 3.10 and 3.38 Å. O7 has 1 P at 1.52 Å, 2 Ba at 2.83 and 2.97 Å and 2 Cs at 3.03 and 3.68 Å. O8 and O14 have 2 P at 1.63 to 1.64 Å (132 to 136° apart) and 2 Cs at 2.94 to 3.22 Å. O9 has 1 P at 1.53 Å, 2 Ba at 2.67 and 2.78 Å and 2 Cs at 3.51 and 3.53 Å. O12 and O13 have 1 P at 1.52 to 1.53 Å, 2 Ba at 2.67 to 2.94 Å and 1 Cs at 3.09 to 3.10 Å.", "Formation energy: −2.892 eV per atom, from bcc Cs (space group Im-3m), bcc Ba (space group Im-3m), black P (space group Cmce; measured enthalpies usually start from red P or else from white P, which lies higher) and O₂ molecules.", "Magnetism: no moments survive from a start with parallel spins.", "Band gap (r²SCAN+rVV10): 5.53 eV, direct, at Γ."]}, "run_times": {"this_calculation": ["The learned potential PET-MAD, first guess at the structure, which DFT may not use (92 atoms): 31 s on 4 vCPUs (AMD EPYC).", "r²SCAN+rVV10 single point, 2 runs (92 atoms): 68 s (24 k-points) and 3.3 min (8 k-points, spin-polarised) on 16 vCPUs (Intel Xeon).", "r²SCAN+rVV10 relaxation (92 atoms, 8 k-points, 7 steps): 59 s on 16 vCPUs (Intel Xeon).", "r²SCAN+rVV10 single point with band energies, 2 runs (92 atoms, 8 k-points): 80 s (bands at 4 k-points) and 5.4 min (bands at 28 k-points) on 16 vCPUs (Intel Xeon).", "Together these used 3.3 vCPU-hours."]}}